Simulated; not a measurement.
{"material": "amorphous Al₂SiO₅", "defect": "Zn in place of Al", "method": "These results are calculated by density functional theory, in the hybrid HSE06 unless a key names another functional. The film is modelled by 6 periodic cells, with no surface, which were chosen from 8 for a low energy, a wide gap and few dangling bonds. First the learned potential PET-MAD-S 1.6 quenched them from the melt at about 70 K/ps, with springs to keep hot anions from pairing. r²SCAN then aged each by keeping whichever of over 100 local disturbances lowered it, and r²SCAN+rVV10 relaxed it to zero stress. Plain r²SCAN then relaxed its atoms once more. Each site is a random Al atom of a cell. The film only relaxes about the defect, and isn't melted or annealed with it, so an impurity that was there during growth may be bonded otherwise. Our plane-wave PAW DFT code relaxed each charge at fixed volume and spin, first in r²SCAN (500 eV) from distorted starts and from the neighbouring charges' structures, and then in HSE06 (450 eV) from the best of those, at the k-point (¼, ¼, ¼), with Γ too for the band edges. Spin–orbit coupling and zero-point motion are left out. Charged cells have Kumagai and Oba's correction, and vertical levels that of Gake et al., both in our own code, with the film's dielectric constants from perturbation theory in r²SCAN, at Γ in one to three of its cells.", "known_error": "In our tests, mostly on vacancies, H and main-group guests in oxides and nitrides, a site's thermodynamic level in HSE06 moved by 0.05 eV in VASP at the same structures (root mean square), by 0.2 in a cell four times as large, and by 0.2 with 60% more starts, which moved a mean of six sites by 0.1. Most hardly moved, and a few by 1 eV or more. Those starts moved HSE06's vertical levels by 0.4 eV, and formation energies in both HSE06 and r²SCAN by 0.2, apart from two sites in Si₃N₄. Where we compared them, HSE06's gaps of such cells lay from about 1.5 eV under measured ones (SiO₂ and AlN) to about 1 over (Nb₂O₅), so whether a level near an edge is in a real film's gap isn't settled.", "check_against_measurements": "In HSE06, eleven vertical levels in amorphous oxides were 0.9 eV from measured absorption, photoemission and detrapping energies (root mean square), which misses our bar of 0.6, though an absorption also has the attraction that these leave out. The error in a change was 1.2 eV, against 2.1 for predicting none. HSE06's thermodynamic levels in two silicate glasses failed against redox potentials in melts: under 80% of pairs were in order, and changes were worse than predicting none. A melt compensates each charge and these cells don't, and the errors follow the defect's charge, by about 1 eV for each unit.", "warnings": ["Some of these results are doubtful; see the notes after them."], "definitions": "A level is the Fermi level at which two relaxed charges are equal in energy, whatever barrier lies between them. A vertical level keeps the atoms of its first charge, and has no attraction between electron and hole. Each method's edges are its own highest filled and lowest empty levels of the same cell with nothing added. They can be tail states, and they and the film's own traps can lie on the miscoordinated atoms that a fast quench leaves. U is the level at which a charge gains an electron less that at which it loses one. It is given only at sites where every carrier is on or beside the defect, and the spin on the Zn changes in both steps with no bond between anions made or broken, so its mean needn't be the difference of the mean levels. A carrier counts as spread if under about half of it lies in a sphere of 15 atoms' volume. So small a cell can't hold a shallow, hydrogen-like state. A state with no unpaired electron is spin-restricted. Each method has its own state of each charge, which is the lowest that it found, except that one with a spread carrier has to be 0.7 eV lower to count, and one with a carrier trapped elsewhere 0.5 eV. Charges that weren't tried can be lower, as the film itself can trap further carriers. A bond is any contact within 0.45 Å of the covalent radii's sum that no third atom bridges at over 80°. Formation energies have the Fermi level at the method's own valence edge, and exchange atoms with hcp Zn and fcc Al. They leave out what the glass itself gained, where undoing the defect shows a gain. If the Zn held all the change, its formal valence would be the charge plus 3. An atom's spin or share is that in its Voronoi cell.", "charges_tried": ["0", "−1"], "site": "5 of 6", "place_angstrom": [2.68, 6.53, 0.57], "bonds_of_the_Al_that_was_there_in_r2scan": "O at 1.73, O at 1.77, O at 1.77, O at 1.83 Å", "the_host_cells_atoms_by_number_of_bonds_in_r2scan": {"Al": {"4": 16, "5": 10, "6": 2}, "O": {"2": 27, "3": 42, "4": 1}, "Si": {"4": 12, "5": 2}}, "structure_before_relaxing_made_from_the_r2scan_host": {"lattice_angstrom": [[11.009, -0.311, -0.228], [-0.307, 11.011, 0.206], [-0.23, 0.211, 10.823]], "positions_angstrom": {"Al1": [6.0, 6.7, 10.81], "Al2": [8.06, 6.81, 1.91], "Al3": [0.37, 4.8, 1.29], "Al4": [4.64, 6.06, 7.25], "Al5": [0.9, 2.07, 6.9], "Al6": [4.63, 9.27, 8.98], "Al7": [7.12, 8.75, 8.77], "Al8": [1.11, 8.43, 4.56], "Al9": [6.62, 0.71, 7.56], "Al10": [6.3, 3.85, 6.67], "Al11": [0.59, 6.85, 8.9], "Al12": [0.05, 7.91, 0.75], "Al13": [3.4, 9.08, 6.55], "Al14": [-0.31, 6.62, 5.74], "Al15": [4.84, 7.39, 2.57], "Al16": [1.22, 1.0, 9.64], "Al17": [4.71, 1.25, 10.15], "Al18": [0.21, 3.63, 4.38], "Al19": [6.1, 2.86, 4.04], "Al20": [9.0, 5.83, 9.9], "Al21": [4.12, 9.52, 1.2], "Al22": [1.09, 2.27, 1.63], "Al23": [0.47, 10.27, 6.88], "Al24": [3.29, 3.5, 5.77], "Al25": [4.14, 1.19, 2.29], "Al26": [9.71, 8.65, 3.17], "Al27": [2.98, 5.96, 4.7], "O28": [5.08, 4.39, 8.02], "O29": [6.64, 10.28, 4.28], "O30": [3.37, 5.22, 1.55], "O31": [9.57, 10.31, 3.63], "O32": [1.33, 3.64, 0.29], "O33": [3.64, 7.84, 1.3], "O34": [0.73, 3.86, 2.71], "O35": [11.27, 4.82, 8.83], "O36": [3.42, 10.2, 7.92], "O37": [9.53, 7.81, 12.54], "O38": [-0.74, 7.38, 10.05], "O39": [7.59, 7.9, 7.38], "O40": [7.44, 3.87, 5.0], "O41": [5.1, 1.23, 8.37], "O42": [0.92, 9.38, 3.14], "O43": [0.21, 7.14, 7.27], "O44": [4.15, 7.03, 4.07], "O45": [3.03, 1.08, 9.53], "O46": [4.92, 1.11, 3.83], "O47": [6.05, 10.01, 8.21], "O48": [10.23, 1.93, 3.92], "O49": [1.41, 6.71, 4.77], "O50": [5.23, 3.67, 2.74], "O51": [3.39, 5.31, 6.29], "O52": [10.36, 1.86, 0.96], "O53": [8.44, 0.55, 7.99], "O54": [6.32, 5.76, 6.58], "O55": [4.77, 2.99, 10.34], "O56": [8.71, 6.09, 5.76], "O57": [4.83, 5.66, 10.19], "O58": [2.82, 4.45, 9.2], "O59": [7.4, 10.8, 1.78], "O60": [1.57, 0.4, 7.8], "O61": [1.4, 3.33, 5.67], "O62": [1.69, 9.21, 6.05], "O63": [8.33, 5.56, 3.1], "O64": [8.27, 5.51, 8.35], "O65": [9.5, 4.51, 11.1], "O66": [4.2, 7.79, 7.51], "O67": [3.07, 4.32, 4.02], "O68": [7.25, 2.01, 3.01], "O69": [2.05, 7.24, 9.79], "O70": [1.07, 2.61, 8.75], "O71": [1.05, 0.82, 2.86], "O72": [1.0, 6.44, 1.28], "O73": [7.39, 2.65, 7.45], "O74": [6.27, 0.85, 5.9], "O75": [1.58, 0.84, 0.61], "O76": [9.24, 2.78, 9.27], "O77": [4.27, 9.83, 5.28], "O78": [5.08, 3.29, 5.51], "O79": [5.79, 8.08, 9.75], "O80": [0.28, 11.6, 5.72], "O81": [7.87, 8.38, 2.93], "O82": [10.21, 4.68, 4.69], "O83": [-0.73, 11.54, 9.81], "O84": [3.08, 2.0, 6.83], "O85": [10.14, 2.19, 6.81], "O86": [8.45, 9.37, 9.63], "O87": [7.81, 2.2, 0.4], "O88": [6.2, 6.7, 1.74], "O89": [7.98, 6.28, 0.12], "O90": [10.38, 7.8, 4.56], "O91": [9.98, 9.68, 7.44], "O92": [5.42, 9.14, 2.36], "O93": [0.95, 9.41, 0.73], "O94": [3.01, 2.53, 2.1], "O95": [3.02, 10.62, 2.09], "O96": [5.51, 1.0, 1.14], "O97": [4.38, 10.29, 10.47], "Si98": [3.69, 4.0, 2.53], "Si99": [7.77, 6.37, 7.09], "Si100": [7.14, 1.33, 1.6], "Si101": [8.93, 2.17, 7.82], "Si102": [6.91, 9.68, 2.84], "Si103": [8.55, 4.94, 4.53], "Si104": [4.4, 4.27, 9.52], "Si105": [9.3, 10.37, 8.72], "Si106": [1.29, 10.52, 1.91], "Si107": [3.41, 0.83, 7.93], "Si108": [1.3, 4.02, 9.49], "Si109": [9.34, 2.64, 0.05], "Si110": [5.34, 10.96, 4.97], "Si111": [10.85, 0.48, 3.82], "Zn112": [2.68, 6.53, 0.57]}}, "gap_in_hse06_ev": 5.68, "gap_in_r2scan_ev": 4.56, "levels": [{"charges": "0/−1", "above_valence_edge_in_hse06_ev": 1.52, "below_conduction_edge_in_hse06_ev": 4.16, "above_valence_edge_in_r2scan_ev": 0.72, "notes_on_hse06": ["Here the spin changes on the atoms beside the Zn, and hardly on the Zn itself."]}], "vertical_levels": [{"from_charge": "0", "to_charge": "−1", "above_valence_edge_in_hse06_ev": 2.91, "below_conduction_edge_in_hse06_ev": 2.77}, {"from_charge": "−1", "to_charge": "0", "above_valence_edge_in_hse06_ev": 0.22, "below_conduction_edge_in_hse06_ev": 5.46}], "gained_by_the_glass_itself_in_hse06_ev": 0.03, "gained_by_the_glass_itself_in_r2scan_ev": 0.04, "states_in_hse06": [{"charge": "0", "unpaired_electrons": 1, "carriers": "on or beside the defect", "lowest_of_the_charges_tried_at_fermi_levels": "below 1.52 eV", "formation_energy_in_r2scan_ev": 5.7, "bonds_of_the_added_Zn": "O at 1.90, O at 1.96, O at 2.01, O at 2.04 Å", "atoms_with_most_spin": [{"atom": "O69", "spin": 0.92, "from_the_added_atom_angstrom": 2.0, "bonds": "Al at 1.83, Zn at 2.04 Å"}], "unpaired_electrons_tried_in_either_method": [1], "starts": {"HSE06": 3, "r²SCAN": 12}, "largest_force_ev_per_angstrom": 0.013, "relaxed_positions_of_atoms_that_moved_over_0.15_angstrom": {"Al1": [5.97, 6.74, 10.65], "Al2": [7.93, 6.75, 1.87], "Al4": [4.63, 6.06, 7.47], "Al11": [0.29, 6.89, 8.77], "Al14": [-0.37, 6.57, 5.59], "Al15": [4.55, 7.06, 2.31], "Al19": [6.1, 2.7, 4.07], "Al26": [9.52, 8.6, 3.19], "O28": [4.84, 4.06, 7.86], "O30": [3.65, 5.35, 1.69], "O33": [3.63, 7.86, 1.0], "O42": [1.14, 9.38, 3.16], "O43": [-0.04, 7.07, 7.16], "O44": [4.02, 7.06, 3.93], "O54": [6.3, 5.65, 6.79], "O56": [8.58, 6.07, 5.67], "O57": [5.04, 5.75, 9.54], "O58": [2.83, 4.67, 9.42], "O64": [8.42, 5.48, 8.31], "O69": [1.86, 7.54, 9.43], "O72": [0.84, 6.41, 1.24], "O81": [7.74, 8.28, 2.97], "O88": [6.09, 6.62, 1.58], "O92": [5.32, 9.02, 2.32], "Si102": [6.74, 9.56, 2.84], "Zn112": [2.58, 6.4, 0.36]}}, {"charge": "−1", "unpaired_electrons": 0, "lowest_of_the_charges_tried_at_fermi_levels": "above 1.52 eV", "formation_energy_in_r2scan_ev": 6.41, "correction_included_in_hse06_ev": 0.23, "bonds_of_the_added_Zn": "O at 1.85, O at 1.88, O at 2.00 Å", "unpaired_electrons_tried_in_either_method": [0], "starts": {"HSE06": 1, "r²SCAN": 8}, "largest_force_ev_per_angstrom": 0.016, "relaxed_positions_of_atoms_that_moved_over_0.15_angstrom": {"Al1": [5.96, 6.71, 10.64], "Al2": [7.92, 6.75, 1.85], "Al4": [4.63, 6.07, 7.49], "Al11": [0.42, 6.95, 8.77], "Al14": [-0.38, 6.57, 5.61], "Al15": [4.48, 6.89, 2.27], "Al19": [6.09, 2.7, 4.06], "Al26": [9.52, 8.58, 3.17], "O28": [4.87, 4.02, 7.85], "O30": [3.61, 5.33, 1.69], "O33": [3.63, 7.87, 1.07], "O42": [1.2, 9.4, 3.2], "O43": [-0.14, 7.05, 7.19], "O44": [4.05, 7.01, 3.93], "O50": [5.24, 3.52, 2.76], "O54": [6.28, 5.65, 6.78], "O56": [8.55, 6.08, 5.66], "O57": [5.03, 5.73, 9.52], "O58": [2.84, 4.57, 9.35], "O63": [8.21, 5.49, 3.03], "O69": [1.9, 7.61, 9.3], "O81": [7.75, 8.29, 2.95], "O88": [6.08, 6.61, 1.56], "O93": [0.79, 9.44, 0.8], "Si102": [6.78, 9.59, 2.84], "Si104": [4.41, 4.19, 9.38], "Zn112": [2.5, 6.68, 0.15]}}], "notes_on_the_results": {"warnings": ["HSE06 often shares a hole between two O in silica, as at five of our six sites of Al there, where spin resonance finds it on one."]}}